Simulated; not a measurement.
{"formula": "Zr2AsPS2", "space_group": "Imm2", "property": "core-level binding energy in X-ray photoemission", "of": {"line": "Zr 3d5/2"}, "method": {"name": "HSE06 without the valence electrons' spin–orbit coupling, with a core electron lifted to the Fermi level on one atom in a supercell of 48 atoms, and the valence electrons relaxed (ΔSCF)", "program": "dft", "known_error": "In our tests without moments, this calculation in HSE06 put 15 measured lines of elements past Ti too low by 0.4 to 2.8 eV, so only differences between one element's crystals should be set against measurements."}, "notes": ["The energies are the calculation's own, with no measured line to set their scale. In the supercell, the DFT code's search for a lower state of the electrons was off. Satellites, vibrations and surfaces are left out."], "values": {"binding_energy_from_the_fermi_level_eV": 178.82, "counted_from": "the Fermi level"}, "structure": {"cell": {"a": 3.608, "b": 12.44, "c": 5.01}, "sites": [["Zr", "4d", 0, 0.3637, 0], ["As", "2a", 0, 0, 0.2185], ["P", "2a", 0, 0, 0.7526], ["S", "4d", 0, 0.2874, 0.5009]], "relaxed_in": "r²SCAN", "starting_structure": "a calculated one from the Open Quantum Materials Database"}, "ground_state": {"method": "r²SCAN", "program": "dft", "energy_above_hull_meV_per_atom": 1, "magnetic_order": "none"}, "notes_on_the_results": {"notes": ["The same calculation in plain r²SCAN gives 180.15 eV. Part of that difference is the core's own, and alike in all of the element's crystals."]}, "run_times": {"this_property": ["HSE06 single point (6 atoms, 240 k-points): 31 s on 16 vCPUs (Intel Xeon).", "HSE06 ΔSCF core-level binding energy from a ground state and a spin-polarised core-hole run (48 atoms, 32 k-points): 42 min on 32 vCPUs (Intel Xeon).", "r²SCAN single point (6 atoms, 256 k-points): 19 s on 4 vCPUs (Intel Xeon).", "r²SCAN ΔSCF core-level binding energy from a ground state and a spin-polarised core-hole run (48 atoms, 32 k-points): 6.3 min on 16 vCPUs (Intel Xeon).", "Together these used 24 vCPU-hours."]}}